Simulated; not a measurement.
{"formula": "La2Co4Ge3P", "space_group": "P4mm", "property": "relaxed structure and formation energy", "method": {"name": "r²SCAN", "program": "dft", "known_error": "On magnetic metals in our tests, it missed measured formation enthalpies by 0.08 eV per atom and volumes by 2% on average. Its competing phases and elements may have used any of our builds. Put on one zero, their energies agreed within 0.13 meV per atom in nine of ten, but about one magnetic run in fifty ended in another state."}, "notes": ["A learned potential took the relaxation's first steps, and DFT finished it. No distortion of lower symmetry was looked for, except any that an order of spins or orbitals brings, so the crystal may be unstable against one.", "The hull is built from a list of measured and predicted phases of these elements, in the same method. Most of those were relaxed by a learned potential and then loosely by DFT, which in a few left the potential's cell as it was.", "In our tests the cohesive energies of 22 transition metals missed by 0.4 eV per atom on average, and a compound carries its elements' errors in proportion.", "The states at the Fermi level are averaged over about 0.1 eV.", "A label such as La1 counts that element's sites, in the structure's order.", "Our list of phases has no other structure of this formula, so none was compared.", "r²SCAN puts the magnetic metals Cr, Fe and Co too low in energy beside many of their compounds, so one that has been made can seem unstable, most of all where that element is among its competing phases. In our tests, the formation energies of CoSb, Co₂P, Zr₂Co, HfCo₂, FeGe, FeSi and Cr₃Si lay about 0.1 to 0.2 eV per atom above measured ones, but those of Pt's alloys with Cr or Fe (CrPt₃, FePt, FePt₃ and Fe₃Pt) lay about as far below.", "r²SCAN can give a metal moments that are too large, or that the real one lacks, and can choose the wrong order."], "caution": "Some of these results are doubtful; see the notes after them.", "values": {"formation_energy_eV_per_atom": -0.648, "energy_above_hull_meV_per_atom": 8, "cohesive_energy_eV_per_atom": 4.83, "band_gap_eV": 0.0, "states_at_fermi_level_per_eV_per_atom": 0.59, "unenhanced_sommerfeld_coefficient_mJ_per_K2_per_mol_of_atoms": 1.4, "density_g_per_cm3": 7.54, "volume_Å3_per_atom": 16.79, "magnetic_order": "ferromagnetic", "kind_of_order_is_decided_in_this_method": false, "net_moment_μB_per_formula_unit": 3.37, "dimensions_of_bonding": 3, "is_polar": true, "nearest_neighbours_Å": {"Co–P": 2.25, "Co–Ge": 2.32, "La–Co": 3.13, "La–Ge": 3.21}, "neighbours": {"La1": "8 Co (4 at 3.13 and 4 at 3.26 Å), 4 P at 3.23 Å and 4 Ge at 3.24 Å [2 more Ge at 3.56 to 3.65 Å]", "La2": "8 Ge (4 at 3.21 and 4 at 3.22 Å) and 8 Co (4 at 3.26 and 4 at 3.28 Å) [1 more Ge at 3.62 Å]", "Co1": "2 P at 2.25 Å, 2 Ge at 2.37 Å, 4 Co at 2.90 Å and 4 La (2 at 3.13 and 2 at 3.28 Å)", "Co2": "4 Ge (2 at 2.32 and 2 at 2.33 Å), 4 Co at 2.90 Å and 4 La at 3.26 Å", "Ge1": "4 Co at 2.37 Å, 1 Ge at 2.79 Å and 4 La at 3.21 Å [1 more La at 3.56 Å]", "Ge2": "4 Co at 2.33 Å, 1 Ge at 2.79 Å and 4 La at 3.22 Å [1 more La at 3.65 Å]", "Ge3": "4 Co at 2.32 Å, 1 P at 2.88 Å and 4 La at 3.24 Å [1 more La at 3.62 Å]", "P": "4 Co at 2.25 Å, 1 Ge at 2.88 Å and 4 La at 3.23 Å"}, "lowest_mixture_of_other_formulas": [{"formula": "LaCo2Ge2", "space_group": "I4/mmm", "share_of_atoms": 0.5, "formation_energy_eV_per_atom": -0.537, "structure_is_from": "the Materials Project"}, {"formula": "LaCo2GeP", "space_group": "I4mm", "share_of_atoms": 0.5, "formation_energy_eV_per_atom": -0.774, "structure_is_from": "OQMD"}], "energy_above_that_mixture_meV_per_atom": 8}, "structure": {"cell": {"a": 4.097, "c": 10.002}, "sites": [["La", "1a", 0, 0, 0], ["La", "1b", 0.5, 0.5, 0.4933], ["Co", "2c", 0.5, 0, 0.2367], ["Co", "2c", 0.5, 0, 0.7467], ["Ge", "1a", 0, 0, 0.356], ["Ge", "1a", 0, 0, 0.6347], ["Ge", "1b", 0.5, 0.5, 0.8555], ["P", "1b", 0.5, 0.5, 0.1436]], "relaxed_in": "r²SCAN", "before_relaxation": {"source": "a calculated one, made by putting other elements into a structure from the Materials Project or the Crystallography Open Database and relaxing it with the learned potential PET-OMat", "space_group": "P4mm", "cell": {"a": 4.037, "c": 10.332}, "sites": [["La", "1a", 0, 0, 0], ["La", "1b", 0.5, 0.5, 0.4875], ["Co", "2c", 0.5, 0, 0.2326], ["Co", "2c", 0.5, 0, 0.7445], ["Ge", "1a", 0, 0, 0.3535], ["Ge", "1a", 0, 0, 0.6266], ["Ge", "1b", 0.5, 0.5, 0.8608], ["P", "1b", 0.5, 0.5, 0.136]]}}, "notes_on_the_results": {"notes": ["Through its 4 P, La1 shares edges with 4 La, and corners with 4 La (La–P–La 127°). That count leaves out Co and Ge.", "The formation energy is relative to double hcp La, ferromagnetic fcc Co (lower in r²SCAN than its usual form), diamond Ge and black P (measured enthalpies usually start from red P or else from white P, which lies higher).", "The magnetic order is undecided, since the lowest states are too close to rank with confidence."]}, "run_times": {"relaxation_and_ground_state": ["The learned potential PET-OMat, first guess at the structure, which DFT may not use (10 atoms): 11 s on 4 vCPUs (AMD EPYC).", "r²SCAN single point, 5 runs (10 atoms): from 17 s (256 k-points, light settings) to 50 s (256 k-points, spin-polarised, light settings) on 4 vCPUs (AMD EPYC), summing to 2.6 min.", "r²SCAN single point, 15 runs (spin-polarised): from 18 s (20 atoms, 128 k-points, light settings) to 70 s (40 atoms, 64 k-points, light settings) on 16 vCPUs (AMD EPYC), summing to 8.4 min.", "r²SCAN relaxation, 6 runs (spin-polarised): from 36 s (10 atoms, 576 k-points, 5 steps) to 74 s (20 atoms, 128 k-points, 6 steps) on 16 vCPUs (AMD EPYC), summing to 5.4 min.", "r²SCAN single point, 3 runs (10 atoms, 256 k-points, spin-polarised, light settings): 1.7 to 4.0 min each on 4 vCPUs (AMD EPYC), summing to 8.7 min.", "r²SCAN relaxation (10 atoms, 256 k-points, spin-polarised, 6 steps): 4.3 min on 16 vCPUs (AMD EPYC).", "r²SCAN single point with band energies (10 atoms, 576 k-points, bands at 148 k-points, spin-polarised): 37 s on 16 vCPUs (AMD EPYC).", "Together these used 5.8 vCPU-hours."]}}